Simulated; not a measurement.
{"series": "OH replaced by X (1.6 per nm², or 2/5 for each (1×1) cell of the unreconstructed face), on a rearranged form of hydroxylated α-Al₂O₃(1-102), with terminal OH and bridging OH", "what_changes": "the halogen X", "about": "These values are gathered from the members' own records, and the series may have further members that aren't given here. A pair of members is compared in the methods that have both. The methods disagree on it if two put it in opposite orders, each by more than any stated margin, and it's otherwise too close to tell if one is within that margin. Signs are counted likewise. A percentage is null where the mean size is within the margin. Agreement between methods doesn't show that they're right.", "quantities": [{"quantity": "the mean energy of OH(surface) + HX(g) → X(surface) + H₂O(g), in eV", "methods_and_checks": ["r²SCAN+rVV10, on the lowest structures that a search on learned potentials and DFT's relaxations found. A mean or a change counts from the starting surface. RPBE, rev-vdW-DF2 and HSE06 are single points on the r²SCAN+rVV10 structures and lattice, and of those only rev-vdW-DF2 has dispersion. The cell keeps the untreated lattice, so a modified layer can be strained. Energies have no zero-point, thermal or spin–orbit terms, and none is a barrier. These values haven't been checked against measurements. The starting surface is a rearranged form, which a search with nothing added found below the surface as it was first made."], "members": [{"member": "F", "note": "The added atoms lie on the surface, and break none of its back bonds. The starting surface had 1 H₂O more.", "r²SCAN+rVV10": -0.53, "RPBE": -0.67, "rev-vdW-DF2": -0.49, "HSE06": -0.58}, {"member": "Cl", "note": "The added atoms lie on the surface, and break none of its back bonds. The starting surface had 1 H₂O more.", "r²SCAN+rVV10": -0.3, "RPBE": -0.34, "rev-vdW-DF2": -0.26, "HSE06": -0.33}, {"member": "Br", "note": "The added atoms lie on the surface, and break none of its back bonds. The starting surface had 1 H₂O more.", "r²SCAN+rVV10": -0.32, "RPBE": -0.33, "rev-vdW-DF2": -0.27, "HSE06": -0.33}], "agreement": {"margin": 0.03, "all methods": {"on_each_member's_sign": {"agree": 3, "disagree": 0}, "on_each_pair's_order": {"agree": 2, "disagree": 0, "too_close_to_tell": 1}}, "RPBE against r²SCAN+rVV10": {"on_each_member's_sign": {"agree": 3, "disagree": 0}, "on_each_pair's_order": {"agree": 2, "disagree": 0, "too_close_to_tell": 1}, "mean_difference": -0.0633, "mean_absolute_difference_as_percent_of_the_mean_size": 16.5, "mean_absolute_difference_in_changes_between_members_as_percent_of_their_mean_size": 56.5}, "rev-vdW-DF2 against r²SCAN+rVV10": {"on_each_member's_sign": {"agree": 3, "disagree": 0}, "on_each_pair's_order": {"agree": 2, "disagree": 0, "too_close_to_tell": 1}, "mean_difference": 0.0433, "mean_absolute_difference_as_percent_of_the_mean_size": 11.3, "mean_absolute_difference_in_changes_between_members_as_percent_of_their_mean_size": 4.3}, "HSE06 against r²SCAN+rVV10": {"on_each_member's_sign": {"agree": 3, "disagree": 0}, "on_each_pair's_order": {"agree": 2, "disagree": 0, "too_close_to_tell": 1}, "mean_difference": -0.03, "mean_absolute_difference_as_percent_of_the_mean_size": 7.8, "mean_absolute_difference_in_changes_between_members_as_percent_of_their_mean_size": 17.4}}}, {"quantity": "the rise of the vacuum level over the slab's inside, in eV", "methods_and_checks": ["r²SCAN+rVV10, on the lowest structures that a search on learned potentials and DFT's relaxations found. A mean or a change counts from the starting surface. RPBE, rev-vdW-DF2 and HSE06 are single points on the r²SCAN+rVV10 structures and lattice, and of those only rev-vdW-DF2 has dispersion. The cell keeps the untreated lattice, so a modified layer can be strained. Energies have no zero-point, thermal or spin–orbit terms, and none is a barrier. These values haven't been checked against measurements. The starting surface is a rearranged form, which a search with nothing added found below the surface as it was first made."], "members": [{"member": "F", "r²SCAN+rVV10": 0.36, "RPBE": 0.35, "rev-vdW-DF2": 0.34, "HSE06": 0.38}, {"member": "Cl", "r²SCAN+rVV10": 0.69, "RPBE": 0.68, "rev-vdW-DF2": 0.65, "HSE06": 0.71}, {"member": "Br", "r²SCAN+rVV10": 0.79, "RPBE": 0.78, "rev-vdW-DF2": 0.74, "HSE06": 0.82}], "agreement": {"margin": 0.03, "all methods": {"on_each_member's_sign": {"agree": 3, "disagree": 0}, "on_each_pair's_order": {"agree": 3, "disagree": 0}}, "RPBE against r²SCAN+rVV10": {"on_each_member's_sign": {"agree": 3, "disagree": 0}, "on_each_pair's_order": {"agree": 3, "disagree": 0}, "mean_difference": -0.01, "mean_absolute_difference_as_percent_of_the_mean_size": 1.6, "mean_absolute_difference_in_changes_between_members_as_percent_of_their_mean_size": 0.0}, "rev-vdW-DF2 against r²SCAN+rVV10": {"on_each_member's_sign": {"agree": 3, "disagree": 0}, "on_each_pair's_order": {"agree": 3, "disagree": 0}, "mean_difference": -0.0367, "mean_absolute_difference_as_percent_of_the_mean_size": 6.0, "mean_absolute_difference_in_changes_between_members_as_percent_of_their_mean_size": 7.0}, "HSE06 against r²SCAN+rVV10": {"on_each_member's_sign": {"agree": 3, "disagree": 0}, "on_each_pair's_order": {"agree": 3, "disagree": 0}, "mean_difference": 0.0233, "mean_absolute_difference_as_percent_of_the_mean_size": 3.8, "mean_absolute_difference_in_changes_between_members_as_percent_of_their_mean_size": 2.3}}}]}